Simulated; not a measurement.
{"formula": "Co3AuAl4", "space_group": "P4/mmm", "property": "orbital make-up of the electronic states", "method": {"name": "r²SCAN, with Löwdin's projections of the states", "program": "our DFT code", "known_error": "In our tests on 61 crystals, our DFT code and VASP agreed within 0.05 eV on a centre and 1 point on a share nine times in ten, but another choice of orbitals often changes a share by 10 to 60% of itself, and typically moves a centre by 0.1 eV, or by 0.3 for an early metal's d and 0.7 for a metal's p."}, "notes": ["Our DFT code projects the states on free atoms' orbitals, made orthogonal by Löwdin's method, and our own script averages over energy, so counts and shares are approximate.", "A shell's centre is the mean energy of the middle 80% of its filled states, over all its element's atoms, and its marks are the means around their 10% and 90% points. Its count includes its share of the bonds, so a formally empty shell has one too.", "Energies are from the Fermi level, and states are counted down to −12 eV, or −17 for Al 3p. A shell may have gaps between its marks, so its centre is a mean and needn't be a level. Weight in a distant band can pull a mark far out, and the centre too.", "Densities of states are of both spins, and are converged to about 5%, except beside narrow peaks and in dips. Those at the Fermi level are averaged over about 0.1 eV, so beside a steep edge they take in its tail.", "The rest of the states lies in shells that aren't named, such as most elements' outer s, or in no orbital, as between the atoms. Most metals' empty p shells aren't projected on, so their neighbours' counts and shares take in part of that weight.", "These states are calculated without spin–orbit coupling, which would split Au 5d.", "The remaining notes are on the crystal's structure and ground state.", "r²SCAN puts the magnetic metals Cr, Fe and Co too low in energy beside many of their compounds, so one that has been made can seem unstable, most of all where that element is among its competing phases.", "r²SCAN can give a metal moments that are too large, or that the real one lacks, and can choose the wrong order."], "values": {"filled_shells": {"Co 3d": {"electrons_per_atom": 8.0, "centre_eV": -2.04, "lower_mark_eV": -3.9, "upper_mark_eV": -0.9}, "Au 5d": {"electrons_per_atom": 9.5, "centre_eV": -6.6, "lower_mark_eV": -7.7, "upper_mark_eV": -4.1}, "Al 3p": {"electrons_per_atom": 2.4, "centre_eV": -4.53, "lower_mark_eV": -8.7, "upper_mark_eV": -1.2}}, "states_at_the_fermi_level_per_eV_per_atom": 0.23, "mean_states_per_eV_per_atom_in_ranges_from_the_fermi_level": {"−1.5 to 0 eV": 0.8, "−0.3 to 0 eV": 0.27, "0 to 0.3 eV": 0.21, "0 to 1.5 eV": 0.34}, "shares_at_the_fermi_level_percent": {"Co 3d": 47, "Al 3p": 32, "Au 5d": 3, "the rest": 18}, "states_at_the_fermi_level_per_eV_per_atom_of_its_element": {"Co 3d": 0.29, "Au 5d": 0.051, "Al 3p": 0.14}}, "structure": {"cell": {"a": 4.115, "c": 5.978}, "sites": [["Co", "1a", 0, 0, 0], ["Co", "1b", 0, 0, 0.5], ["Co", "1c", 0.5, 0.5, 0], ["Au", "1d", 0.5, 0.5, 0.5], ["Al", "4i", 0, 0.5, 0.2278]], "relaxed_in": "r²SCAN", "starting_structure": "a calculated one from the Alexandria database"}, "ground_state": {"method": "r²SCAN", "program": "our DFT code", "energy_above_hull_meV_per_atom": 49, "magnetic_order": "ferromagnetic"}, "notes_on_the_results": {"notes": ["Within 1.5 eV of the Fermi level the density of states, per eV and atom and averaged over about 0.1 eV, is highest (1.51) at the lower end of that range. Within 1.5 eV of the Fermi level it is lowest (0.18) at +0.30 eV."]}, "run_times": {"this_property": ["Our DFT code, r²SCAN single point with density of states (8 atoms, 486 k-points, 2,816-point k-mesh for the density of states, spin-polarised): 23 s on 16 vCPUs (AMD EPYC)."]}}